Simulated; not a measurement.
{"formula": "Ba3ErRu2O9", "space_group": "P6_3/mmc", "property": "phonon spectrum", "method": {"name": "harmonic phonons by finite displacements in r²SCAN", "program": "Our DFT code for the forces and phonopy 4.13 for the interpolation, with our own scripts for the force constants and sums", "known_error": "In our tests of r²SCAN on magnetic insulators, mostly with a U, the highest optical frequency at Γ, without any longitudinal shift, was typically 1% from the measured one and at worst 35% (17 crystals), and the entropy, which lacks the spins' part, up to 22% too low (4)."}, "notes": ["The force constants are from frozen waves at 4 distinct wavevectors, on a superlattice that is at least 11 Å across.", "The LO–TO splitting is from Born charges and ε∞ found by perturbation theory in our DFT code with PBEsol+U, on the crystal as relaxed in PBEsol+U, with a U of 3.5 eV on Ru, so the longitudinal modes and the highest frequency are less sure than the rest.", "The sums over the modes are given whether or not the crystal survives to each temperature, and leave out anharmonicity, thermal expansion and the spins' part.", "The sums also lack the part of the 4f electrons that are held in the core.", "An instability between the calculated wavevectors could be missed, as could a weak one to a uniform strain.", "The Debye temperature is that of a Debye spectrum with the same mean frequency, and can lie far from the usual one, which rests on the sound waves.", "The dispersion's lines are in the reciprocal axes of the conventional cell, and run from Γ up to the wave that doubles the primitive cell. A point with * is interpolated, which is least sure for the lowest branches, and can make a real mode imaginary. At ζ = 0 the longitudinal modes have their shift for that direction.", "Our tests of these vibrations against measurement had no crystal with a partly filled 4f shell in the core.", "The remaining notes are on the crystal's structure and ground state.", "Er is calculated as trivalent, with its 4f electrons held in the core, so their moment and levels are left out. Its PAW file is pslibrary's, regenerated with an added f projector that was set by agreement with VASP.", "r²SCAN can choose the wrong magnetic order, or give one to a crystal that really has none."], "caution": "The crystal's structure or ground state is in some doubt; see the notes after the results.", "structure": {"cell": {"a": 5.895, "c": 14.387}, "sites": [["Ba", "2b", 0, 0, 0.25], ["Ba", "4f", "1/3", "2/3", 0.0967], ["Er", "2a", 0, 0, 0], ["Ru", "4f", "1/3", "2/3", 0.6612], ["O", "6h", 0.5111, 0.0222, 0.25], ["O", "12k", 0.175, 0.35, 0.5877]], "relaxed_in": "r²SCAN", "starting_structure": "a measured one from the Crystallography Open Database"}, "values": {"has_imaginary_modes": false, "highest_frequency_cm-1": 797, "optical_frequencies_at_gamma_cm-1": [54, 54, 65, 65, 66, 69, 74, 80, 80, 84, 88, 93, 93, 104, 104, 106, 106, 107, 107, 109, 110, 112, 112, 123, 131, 131, 145, 148, 152, 172, 172, 177, 177, 183, 183, 186, 196, 204, 204, 240, 252, 258, 258, 258, 258, 283, 283, 287, 287, 289, 298, 323, 323, 326, 330, 330, 351, 351, 352, 352, 360, 394, 400, 400, 401, 401, 403, 463, 502, 524, 524, 524, 524, 585, 585, 597, 599, 602, 602, 604, 604, 620, 620, 632, 725, 790, 797], "frequencies_at_zone_boundary_cm-1": {"A": [31, 31, 31, 31, 59, 59, 74, 74, 74, 74, 83, 83, 89, 89, 92, 92, 101, 101, 101, 101, 106, 106, 106, 106, 120, 120, 121, 121, 121, 121, 174, 174, 174, 174, 177, 177, 194, 194, 197, 197, 197, 197, 247, 247, 257, 257, 257, 257, 285, 285, 285, 285, 294, 294, 327, 327, 327, 327, 352, 352, 352, 352, 358, 358, 399, 399, 401, 401, 401, 401, 501, 501, 524, 524, 524, 524, 590, 590, 590, 590, 598, 598, 615, 615, 615, 615, 719, 719, 794, 794], "M": [61, 64, 65, 67, 72, 76, 80, 86, 87, 88, 89, 89, 89, 90, 94, 103, 105, 105, 107, 110, 116, 126, 126, 126, 128, 140, 148, 151, 156, 159, 167, 175, 179, 183, 184, 187, 196, 202, 208, 216, 219, 232, 252, 258, 258, 260, 262, 269, 270, 279, 286, 287, 305, 308, 311, 317, 327, 333, 339, 339, 350, 360, 375, 386, 389, 395, 401, 401, 410, 425, 446, 458, 524, 524, 548, 550, 581, 584, 587, 587, 601, 602, 614, 622, 632, 645, 719, 721, 761, 779], "L": [63, 63, 66, 66, 74, 74, 84, 84, 86, 86, 88, 88, 93, 93, 96, 96, 103, 103, 110, 110, 120, 120, 125, 125, 137, 137, 156, 156, 162, 162, 170, 170, 177, 177, 184, 184, 184, 184, 224, 224, 233, 233, 246, 246, 251, 251, 274, 274, 277, 277, 286, 286, 308, 308, 313, 313, 327, 327, 339, 339, 358, 358, 377, 377, 391, 391, 401, 401, 418, 418, 453, 453, 524, 524, 549, 549, 584, 584, 587, 587, 601, 601, 616, 616, 639, 639, 719, 719, 772, 772]}, "dispersion_cm-1": {"(ζ, 0, 0)": {"ζ = 0": [0, 0, 0, 54, 54, 65, 65, 66, 69, 74, 80, 80, 84, 88, 93, 94, 104, 104, 106, 106, 107, 107, 109, 110, 112, 123, 130, 131, 131, 145, 148, 152, 172, 172, 177, 183, 183, 186, 194, 196, 204, 230, 240, 252, 258, 258, 258, 258, 283, 287, 287, 289, 298, 301, 323, 323, 326, 330, 330, 351, 352, 352, 360, 361, 394, 400, 400, 401, 401, 403, 463, 502, 524, 524, 524, 546, 585, 585, 597, 599, 602, 602, 604, 620, 620, 632, 702, 725, 790, 797], "ζ = 1/4*": [44, 47, 60, 67, 69, 71, 73, 76, 84, 86, 89, 90, 92, 95, 98, 99, 102, 105, 106, 108, 109, 110, 111, 113, 123, 128, 131, 138, 146, 149, 160, 161, 173, 177, 185, 190, 192, 196, 202, 203, 210, 223, 252, 256, 257, 264, 267, 267, 270, 277, 279, 285, 299, 309, 315, 318, 326, 330, 346, 346, 352, 356, 367, 373, 390, 400, 400, 402, 406, 408, 454, 483, 523, 525, 538, 547, 583, 591, 592, 593, 602, 603, 609, 615, 621, 642, 709, 723, 777, 790], "ζ = 1/2": [61, 64, 65, 67, 72, 76, 80, 86, 87, 88, 89, 89, 89, 90, 94, 103, 105, 105, 107, 110, 116, 126, 126, 126, 128, 140, 148, 151, 156, 159, 167, 175, 179, 183, 184, 187, 196, 202, 208, 216, 219, 232, 252, 258, 258, 260, 262, 269, 270, 279, 286, 287, 305, 308, 311, 317, 327, 333, 339, 339, 350, 360, 375, 386, 389, 395, 401, 401, 410, 425, 446, 458, 524, 524, 548, 550, 581, 584, 587, 587, 601, 602, 614, 622, 632, 645, 719, 721, 761, 779]}, "(ζ, ζ, 0)": {"ζ = 0": [0, 0, 0, 54, 54, 65, 65, 66, 69, 74, 80, 80, 84, 88, 93, 94, 104, 104, 106, 106, 107, 107, 109, 110, 112, 123, 130, 131, 131, 145, 148, 152, 172, 172, 177, 183, 183, 186, 194, 196, 204, 230, 240, 252, 258, 258, 258, 258, 283, 287, 287, 289, 298, 301, 323, 323, 326, 330, 330, 351, 352, 352, 360, 361, 394, 400, 400, 401, 401, 403, 463, 502, 524, 524, 524, 546, 585, 585, 597, 599, 602, 602, 604, 620, 620, 632, 702, 725, 790, 797], "ζ = 1/3*": [64, 64, 65, 65, 70, 70, 82, 88, 88, 89, 90, 91, 97, 97, 99, 105, 105, 106, 106, 110, 114, 126, 143, 143, 147, 147, 151, 151, 155, 166, 166, 169, 169, 172, 172, 173, 204, 208, 208, 231, 231, 236, 246, 249, 249, 260, 260, 272, 273, 289, 290, 290, 308, 308, 310, 316, 328, 328, 341, 341, 356, 356, 382, 382, 384, 386, 398, 406, 421, 421, 445, 445, 527, 528, 547, 547, 587, 588, 588, 591, 591, 610, 610, 615, 643, 643, 723, 723, 756, 772], "ζ = 1/2": [61, 64, 65, 67, 72, 76, 80, 86, 87, 88, 89, 89, 89, 90, 94, 103, 105, 105, 107, 110, 116, 126, 126, 126, 128, 140, 148, 151, 156, 159, 167, 175, 179, 183, 184, 187, 196, 202, 208, 216, 219, 232, 252, 258, 258, 260, 262, 269, 270, 279, 286, 287, 305, 308, 311, 317, 327, 333, 339, 339, 350, 360, 375, 386, 389, 395, 401, 401, 410, 425, 446, 458, 524, 524, 548, 550, 581, 584, 587, 587, 601, 602, 614, 622, 632, 645, 719, 721, 761, 779]}, "(0, 0, ζ)": {"ζ = 0": [0, 0, 0, 54, 54, 65, 65, 66, 69, 80, 80, 84, 84, 88, 93, 93, 104, 104, 106, 106, 107, 107, 109, 112, 112, 116, 123, 131, 131, 145, 148, 152, 172, 172, 177, 177, 183, 183, 196, 204, 204, 215, 240, 252, 258, 258, 258, 258, 283, 283, 287, 287, 289, 298, 323, 323, 330, 330, 351, 351, 352, 352, 354, 360, 394, 400, 400, 401, 401, 403, 477, 502, 524, 524, 524, 524, 585, 585, 597, 599, 602, 602, 604, 604, 620, 620, 725, 747, 790, 797], "ζ = 1/4*": [15, 15, 33, 46, 46, 68, 69, 69, 73, 77, 77, 83, 86, 87, 96, 96, 103, 103, 104, 106, 106, 107, 107, 110, 115, 115, 118, 128, 128, 128, 160, 172, 172, 173, 176, 176, 188, 188, 191, 202, 202, 210, 242, 251, 257, 257, 257, 257, 283, 283, 286, 286, 291, 297, 324, 324, 329, 329, 351, 351, 352, 352, 356, 360, 396, 401, 401, 401, 401, 402, 487, 504, 524, 524, 524, 524, 586, 586, 596, 596, 597, 598, 610, 610, 619, 619, 719, 735, 792, 796], "ζ = 1/2": [31, 31, 31, 31, 59, 59, 74, 74, 74, 74, 83, 83, 89, 89, 92, 92, 101, 101, 101, 101, 106, 106, 106, 106, 120, 120, 121, 121, 121, 121, 174, 174, 174, 174, 177, 177, 194, 194, 197, 197, 197, 197, 247, 247, 257, 257, 257, 257, 285, 285, 285, 285, 294, 294, 327, 327, 327, 327, 352, 352, 352, 352, 358, 358, 399, 399, 401, 401, 401, 401, 501, 501, 524, 524, 524, 524, 590, 590, 590, 590, 598, 598, 615, 615, 615, 615, 719, 719, 794, 794]}}, "density_of_states": {"bin_width_cm-1": 40, "percent_of_modes": [0, 8, 17, 8, 9, 4, 8, 7, 7, 4, 4, 2, 0, 4, 5, 5, 1, 1, 1, 2]}, "mean_frequency_cm-1": 295, "mean_frequency_by_element_cm-1": {"Ba": 92, "Er": 151, "Ru": 268, "O": 385}, "debye_temperature_of_the_mean_frequency_K": 566, "widest_gap_cm-1": 56, "branch_groups": [{"branches": 70, "range_cm-1": [0, 425], "kinetic_energy_percent": {"O": 51, "Ba": 26, "Ru": 15}}, {"branches": 2, "range_cm-1": [440, 504], "kinetic_energy_percent": {"O": 82, "Ru": 17}}, {"branches": 4, "range_cm-1": [523, 550], "kinetic_energy_percent": {"O": 86, "Ru": 14}}, {"branches": 10, "range_cm-1": [581, 646], "kinetic_energy_percent": {"O": 94}}, {"branches": 2, "range_cm-1": [702, 747], "kinetic_energy_percent": {"O": 95}}, {"branches": 2, "range_cm-1": [756, 797], "kinetic_energy_percent": {"O": 95}}], "zero_point_energy_meV_per_atom": 54.9, "vibrational_free_energy_meV_per_atom": {"50 K": 55, "100 K": 52, "200 K": 39, "298 K": 17, "600 K": -87, "1000 K": -282}, "vibrational_entropy_J_per_K_mol_atoms": {"50 K": 2.4, "100 K": 7.7, "200 K": 17.3, "298 K": 24.9, "600 K": 40.4, "1000 K": 52.7}, "isochoric_heat_capacity_J_per_K_mol_atoms": {"50 K": 4.9, "100 K": 10.6, "200 K": 17.2, "298 K": 20.4, "600 K": 23.6, "1000 K": 24.4}, "isochoric_specific_heat_at_298_K_J_per_g_K": 0.331, "mean_on_site_force_constant_N_per_m": {"Ba": 79, "Er": 267, "Ru": 560, "O": 172}, "rms_displacement_along_one_axis_at_298_K_Å": {"Ba": 0.09, "Er": 0.059, "Ru": 0.057, "O": 0.094}, "rms_displacement_along_one_axis_at_0_K_Å": {"Ba": 0.038, "Er": 0.028, "Ru": 0.03, "O": 0.061}, "rms_displacement_by_axis_at_298_K_Å": {"Ba": {"c": 0.097, "perpendicular to c": 0.086}, "Er": {"c": 0.057, "perpendicular to c": 0.06}, "Ru": {"c": 0.055, "perpendicular to c": 0.057}, "O": {"c": 0.092, "perpendicular to c": 0.095}}}, "ground_state": {"method": "r²SCAN", "program": "our DFT code", "energy_above_hull_meV_per_atom": 0, "magnetic_order_without_4f_moments": "antiferromagnetic"}, "notes_on_the_results": {"notes": ["The optical frequencies at Γ are without the shift of the longitudinal modes, which takes none above the highest.", "The zone's boundary is listed only where a wave doubles the cell. The softest mode there has 44% of its kinetic energy on Ba, 20% on Er, 19% on Ru and 17% on O, and moves the atoms mostly perpendicular to c.", "The forces are those of its calculated antiferromagnetic order at 0 K.", "The remaining notes are on the crystal's structure and ground state.", "Without a U, the gap in r²SCAN of a compound with moments on an open d shell can be several times too narrow.", "The ground state leaves out spin–orbit coupling, which is strong on Ru, and can change or remove the moments, and with them the order and any gap."]}, "run_times": {"this_property": ["Our DFT code, r²SCAN single point, 50 runs (spin-polarised): from 54 s (30 atoms, 192 k-points) to 8.4 min (60 atoms, 96 k-points) on 16 vCPUs, summing to 3.1 h.", "Our DFT code, PBEsol+U single point (30 atoms, 32 k-points, spin-polarised): 44 s on 4 vCPUs (AMD EPYC).", "Our DFT code, PBEsol+U single point, 2 runs (30 atoms, spin-polarised): 29 s (147 k-points) and 50 s (192 k-points) on 16 vCPUs (AMD EPYC).", "Our DFT code, PBEsol+U relaxation (30 atoms, 50 k-points, spin-polarised, 7 steps): 2.2 min on 16 vCPUs (AMD EPYC).", "Our DFT code, PBEsol+U single point with band energies, 2 runs (30 atoms, 147 k-points, spin-polarised): 67 s (bands at 31 k-points) and 83 s (bands at 47 k-points) on 16 vCPUs (AMD EPYC).", "Our DFT code, PBEsol+U DFPT permittivity and Born charges with their ground state (30 atoms, 81 k-points, 384-point k-mesh for the field's response in a reduced basis, spin-polarised): 7.1 min on 32 vCPUs (AMD EPYC).", "phonopy, phonon spectrum and thermal properties from given force constants (30 atoms): 5 s on 4 vCPUs (AMD EPYC).", "phonopy, phonon density of states from given force constants (30 atoms): 3 s on 4 vCPUs (AMD EPYC).", "phonopy, phonon dispersion from given force constants (30 atoms): 2 s on 4 vCPUs (AMD EPYC).", "Together these used 55 vCPU-hours."]}}